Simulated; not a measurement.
{"formula": "Sm2O3", "space_group": "C2/m", "property": "the gap in a hybrid made for molecules, with unscreened exchange at long range", "method": {"name": "a long-range corrected hybrid, starting from the crystal as relaxed in r²SCAN", "program": "dft", "settings": {"hybrid": "CAM-B3LYP"}, "run_in": "CAM-B3LYP", "as_run": ["The DFT code calculated the crystal as relaxed in r²SCAN, with no atom moved, in CAM-B3LYP, which has 19% exact exchange at short range and 65% at long range, with parameters fitted to molecules."], "in_general": "CAM-B3LYP (Yanai et al., 2004) and LC-ωPBE (Vydrov and Scuseria, 2006) lack a crystal's screening. Spin–orbit coupling and zero-point motion are left out. Allowing for those, in our tests CAM-B3LYP's gaps were 1 to 3 eV too wide in semiconductors and main-group oxides, and LC-ωPBE's 4 to 5, reaching 5 and 7 with partly filled d shells. CAM-B3LYP was within about 1 eV in alkali halides and alkaline-earth fluorides. The DFT code gives the levels and the moments. Our own scripts find the band edges, taking levels between the k-mesh's points from a like hybrid of shorter range.", "caveats": ["The 4f electrons of Sm are held in the core, so these bands lack their levels, some of which may really lie inside a gap.", "Our PAW files hold the 4f electrons of Sm in the core, as those of a trivalent ion, so its 4f moments and levels are left out unless a method treats that shell by name."]}, "notes": ["The DFT code calculated the crystal as relaxed in r²SCAN, with no atom moved, in CAM-B3LYP, which has 19% exact exchange at short range and 65% at long range, with parameters fitted to molecules.", "The 4f electrons of Sm are held in the core, so these bands lack their levels, some of which may really lie inside a gap."], "structure": {"cell": {"a": 14.233, "b": 3.614, "c": 8.856, "beta": 99.92}, "sites": [["Sm", "4i", 0.1348, 0, 0.4879], ["Sm", "4i", 0.1904, 0, 0.1377], ["Sm", "4i", 0.4663, 0, 0.188], ["O", "2a", 0, 0, 0], ["O", "4i", 0.027, 0, 0.6558], ["O", "4i", 0.2963, 0, 0.3744], ["O", "4i", 0.3248, 0, 0.0279], ["O", "4i", 0.3712, 0, 0.7155]], "relaxed_in": "r²SCAN", "starting_structure": "a measured one from the Crystallography Open Database"}, "values": {"band_gap_by_CAM-B3LYP_in_eV": 8.47}, "notes_on_the_results": {"notes": ["Band gap (CAM-B3LYP): 8.47 eV, indirect, from Γ to the zone-boundary point k = (1, 0, 0). The least direct gap is 8.62 eV, at a point near k = (0.88, 0, −0.06). r²SCAN's own gap is 4.28 eV, and its least direct gap is 4.40 eV. Here k is in the reciprocal axes of the conventional cell."]}, "run_times": {"this_calculation": ["CAM-B3LYP single point (15 atoms, 25 k-points): 26 s on 16 vCPUs (AMD EPYC).", "The DFT code, double-range-separated hybrid single point with band energies (15 atoms, 25 k-points, bands at 8 k-points): 88 s on 16 vCPUs (AMD EPYC).", "Together these used 30 vCPU-minutes."]}}